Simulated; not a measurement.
{"formula": "BaPdPtIn2", "space_group": "P4/nmm", "property": "Bader charges", "method": {"name": "r²SCAN, with Bader's analysis of the density", "program": "our DFT code", "known_error": "In our tests on over 100 crystals, our DFT code's and VASP's mean charges of an element differed by 0.01 e in the median, and by about 0.3 e at most, in perchlorates, where our DFT code's match a calculation with all the electrons."}, "notes": ["Sites are numbered by element in the order of the structure's list, and are given only where an element's atoms differ by 0.05 e or more.", "A Bader charge is not an oxidation state: in a salt it's usually smaller, and in an alloy it also counts how the atoms share the space.", "Our own script averages the atoms' charges, and gives any maximum of the density on a bond between two like atoms of a non-metal or metalloid to those atoms.", "Electrons between the atoms, as in an electride, count as an atom's unless the density has a maximum there.", "The values leave out spin–orbit coupling."], "values": {"mean_charges_e": {"Ba": 1.31, "Pd": -0.78, "Pt": -1.37, "In": 0.42}, "charges_of_unlike_sites_e": {"In1": 0.49, "In2": 0.35}, "mean_basin_volumes_Å3": {"Ba": 26.4, "Pd": 23.9, "Pt": 30.1, "In": 21.3}}, "structure": {"origin_choice": 2, "cell": {"a": 4.813, "c": 10.614}, "sites": [["Ba", "2c", 0.25, 0.25, 0.2398], ["Pd", "2a", 0.75, 0.25, 0], ["Pt", "2c", 0.25, 0.25, 0.627], ["In", "2b", 0.75, 0.25, 0.5], ["In", "2c", 0.25, 0.25, 0.8828]], "relaxed_in": "r²SCAN", "starting_structure": "a calculated one from the Open Quantum Materials Database"}, "ground_state": {"method": "r²SCAN", "program": "our DFT code", "energy_above_hull_meV_per_atom": 0, "magnetic_order": "none"}, "run_times": {"this_property": ["Our DFT code, r²SCAN single point with Bader charges (10 atoms, 384 k-points): 33 s on 4 vCPUs (AMD EPYC)."]}}